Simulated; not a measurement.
{"formula": "Sc3Ni2", "space_group": "R-3", "property": "Bader charges", "method": {"name": "r²SCAN, with Bader's analysis of the density", "program": "our DFT code", "known_error": "In our tests on over 100 crystals, our DFT code's and VASP's mean charges of an element differed by 0.01 e in the median, and by about 0.3 e at most, in perchlorates, where our DFT code's match a calculation with all the electrons."}, "notes": ["Sites are numbered by element in the order of the structure's list, and are given only where an element's atoms differ by 0.05 e or more.", "A Bader charge is not an oxidation state: in a salt it's usually smaller, and in an alloy it also counts how the atoms share the space.", "Our own script averages the atoms' charges, and gives any maximum of the density on a bond between two like atoms of a non-metal or metalloid to those atoms.", "Electrons between the atoms, as in an electride, count as an atom's unless the density has a maximum there."], "structure": {"cell": {"a": 7.954, "c": 14.798}, "sites": [["Sc", "3a", 0, 0, 0], ["Sc", "6c", 0, 0, 0.2087], ["Sc", "18f", 0.0137, 0.2513, 0.5928], ["Ni", "18f", 0.0205, 0.6081, 0.5645]], "relaxed_in": "r²SCAN", "starting_structure": "a calculated one from the Open Quantum Materials Database"}, "values": {"mean_charges_e": {"Sc": 1.33, "Ni": -1.99}, "charges_of_unlike_sites_e": {"Sc1": 1.37, "Sc2": 1.31, "Sc3": 1.33}, "mean_basin_volumes_Å3": {"Sc": 13.3, "Ni": 25.0}}, "ground_state": {"method": "r²SCAN", "program": "our DFT code", "energy_above_hull_meV_per_atom": 36, "magnetic_order": "none"}, "run_times": {"this_property": ["Our DFT code, r²SCAN single point with Bader charges (15 atoms, 400 k-points): 26 s on 16 vCPUs (Intel Xeon)."]}}